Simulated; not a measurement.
{"formula": "Bi(SeO3)Br", "space_group": "P2_12_12_1", "property": "electric field gradients and quadrupole couplings", "method": {"name": "r²SCAN", "program": "dft", "known_error": "In our tests on 74 crystals, 83 quadrupole couplings of various elements lay typically 10% from the measured ones, and within 25% four times in five, though small ones can be far off."}, "notes": ["The gradients are for atoms at rest. Vzz is the tensor's principal value of largest size. A coupling is the size of eQVzz/h, for the isotope's tabulated quadrupole moment Q (Stone, IAEA, INDC(NDS)-0833, 2021, and for Bi arXiv:2503.19488). A site's number counts its element's sites in the structure's order. The gradients are calculated with harder PAW data than usual, which can change the gradients at elements other than Bi by about a tenth.", "Spin–orbit coupling is left out, which can move the gradients at and beside Bi. In our tests it moved some heavy elements' by next to nothing, and Bi's in Bi₂Se₃ by over half.", "The remaining notes are on the crystal's structure and ground state.", "With spin–orbit coupling a gap in r²SCAN is usually too narrow, so it needn't be nearer the real one than the gap without."], "values": {"sites": {"Bi": {"Vzz_1e21_V_per_m2": -19.4, "asymmetry": 0.42, "Vzz_axis": "at 20° to its shortest bond (to O)", "isotope": "209Bi", "quadrupole_coupling_size_MHz": 198, "highest_NQR_line_MHz": 32.5}, "Se": {"Vzz_1e21_V_per_m2": -35.4, "asymmetry": 0.07}, "Br": {"Vzz_1e21_V_per_m2": -17.7, "asymmetry": 0.62, "isotope": "79Br", "quadrupole_coupling_size_MHz": 132, "highest_NQR_line_MHz": 70.1}, "O1": {"Vzz_1e21_V_per_m2": 13.7, "asymmetry": 0.41, "isotope": "17O", "quadrupole_coupling_size_MHz": 8.51, "highest_NQR_line_MHz": 2.48}, "O2": {"Vzz_1e21_V_per_m2": 13.0, "asymmetry": 0.51, "isotope": "17O", "quadrupole_coupling_size_MHz": 8.07, "highest_NQR_line_MHz": 2.31}, "O3": {"Vzz_1e21_V_per_m2": 13.6, "asymmetry": 0.54, "isotope": "17O", "quadrupole_coupling_size_MHz": 8.42, "highest_NQR_line_MHz": 2.4}}}, "structure": {"cell": {"a": 6.663, "b": 8.153, "c": 8.623}, "sites": [["Bi", "4a", 0.038, 0.1965, 0.3256], ["Se", "4a", 0.1609, 0.0898, 0.9471], ["Br", "4a", 0.2297, 0.5099, 0.8572], ["O", "4a", 0.1142, 0.8947, 0.3515], ["O", "4a", 0.175, 0.8799, 0.9679], ["O", "4a", 0.2344, 0.1555, 0.1268]], "relaxed_in": "r²SCAN", "starting_structure": "a guess, made by putting other elements into another crystal's structure, and relaxing or resizing it with learned potentials"}, "ground_state": {"method": "r²SCAN", "program": "dft", "energy_above_hull_meV_per_atom": 0, "magnetic_order": "none"}, "notes_on_the_results": {"notes": ["By Löwdin's projections, Bi's p orbital along the axis of Vzz holds 0.56 electrons, and the two across it 0.55 each on average. These counts move charge from anions to cations, so they compare only between sites with like neighbours, and to about 0.03 electron. In our tests an imbalance of under 0.2 electron followed the gradient poorly.", "The remaining notes are on the crystal's structure and ground state.", "Without spin–orbit coupling, a wide gap in r²SCAN of an oxide of Bi is typically within about 10% of the measured edge of absorption."]}, "run_times": {"this_property": ["r²SCAN single point with electric field gradients (24 atoms, 96 k-points, 800 eV cutoff): 70 s on 16 vCPUs (Intel Xeon).", "r²SCAN single point (24 atoms, 96 k-points): 28 s on 16 vCPUs (Intel Xeon).", "Together these used 26 vCPU-minutes."]}}